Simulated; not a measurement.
{"formula": "Y2MgF8", "space_group": "C2/m", "property": "Seebeck coefficient against doping and temperature", "of": {"carriers": "holes"}, "method": {"name": "Boltzmann equation at a constant relaxation time, on r²SCAN's bands with spin–orbit coupling", "program": "The DFT code and BoltzTraP2 26.3.1", "known_error": "In our only tests with gaps over 1 eV in r²SCAN, on three oxides and TiCoSb, whose gaps reach 2.2 eV, it fell short of all 14 measured coefficients, typically by a third."}, "notes": ["BoltzTraP2 interpolated the bands from 199 k-points that symmetry leaves distinct, and misses further points near the edges by about 1 meV.", "Each mass is that of one parabolic band with as many holes and the same conductivity or Seebeck coefficient.", "While one sign of carrier conducts, the coefficient depends on how the relaxation time changes with energy, and not on its length. The second set of values has scattering in proportion to the density of states, which in doped crystals missed measurements by more, nearly always falling short, and sometimes had the wrong sign.", "Doping only moves the Fermi level in the static crystal's bands, which is crude at 10²¹ per cm³. Phonon drag and polarons are left out, and whether the crystal can be so doped or so heated isn't calculated.", "The remaining notes are on the crystal's structure and ground state.", "The gap of a halide in r²SCAN is typically 25 to 35% too narrow, by our tests."], "caution": "Some of these results are doubtful; see the notes after them.", "values": {"net_doping_per_cm3": [1e+18, 1e+19, 1e+20, 1e+21], "seebeck_coefficient_microvolt_per_K": {"300 K": [811, 612, 414, 212], "600 K": [847, 649, 450, 250], "900 K": [875, 677, 478, 279]}, "seebeck_coefficient_with_scattering_by_density_of_states_microvolt_per_K": {"300 K": [826, 627, 428, 226], "600 K": [844, 646, 447, 245], "900 K": [865, 667, 468, 268]}, "seebeck_coefficient_by_axis_microvolt_per_K": {"best conducting": {"300 K": [808, 609, 411, 209], "600 K": [842, 644, 445, 244], "900 K": [869, 671, 472, 273]}, "second": {"300 K": [830, 632, 433, 233], "600 K": [871, 673, 474, 274], "900 K": [894, 696, 498, 298]}, "third": {"300 K": [844, 646, 449, 258], "600 K": [895, 696, 498, 297], "900 K": [920, 722, 523, 324]}}, "conductivity_over_relaxation_time_1e18_per_ohm_m_s": {"300 K": [0.0031, 0.031, 0.31, 3.1], "600 K": [0.0027, 0.027, 0.27, 2.6], "900 K": [0.0023, 0.023, 0.23, 2.2]}, "conductivity_over_relaxation_time_by_axis_1e18_per_ohm_m_s": {"best conducting": {"300 K": [0.0083, 0.083, 0.83, 8.2], "600 K": [0.007, 0.07, 0.7, 6.8], "900 K": [0.0057, 0.057, 0.57, 5.5]}, "second": {"300 K": [0.00067, 0.0067, 0.067, 0.68], "600 K": [0.0007, 0.007, 0.07, 0.7], "900 K": [0.00065, 0.0065, 0.065, 0.64]}, "third": {"300 K": [0.00033, 0.0033, 0.033, 0.34], "600 K": [0.00042, 0.0042, 0.042, 0.43], "900 K": [0.00043, 0.0043, 0.043, 0.44]}}, "fermi_level_below_the_valence_band_top_eV": {"300 K": [-0.2, -0.14, -0.08, -0.01], "600 K": [-0.43, -0.31, -0.19, -0.06], "900 K": [-0.67, -0.49, -0.31, -0.13]}, "conductivity_mass_in_electron_masses": {"300 K": [9.1, 9.1, 9.1, 9.2], "600 K": [10, 10, 10, 11], "900 K": [12, 12, 13, 13]}, "seebeck_mass_in_electron_masses": {"300 K": [12, 12, 12, 11], "600 K": [7.7, 7.7, 7.7, 7.3], "900 K": [6.4, 6.4, 6.4, 6.2]}, "highest_power_factor_over_relaxation_time_1e10_W_per_m_K2_s": {"300 K": 14, "600 K": 16, "900 K": 17}, "doping_at_that_power_factor_per_cm3": {"300 K": 1e+21, "600 K": 1e+21, "900 K": 1e+21}, "seebeck_coefficient_at_that_power_factor_microvolt_per_K": {"300 K": 212, "600 K": 250, "900 K": 279}, "gap_of_these_bands_eV": 8.19}, "structure": {"cell": {"a": 9.401, "b": 7.015, "c": 4.549, "beta": 108.85}, "sites": [["Y", "4i", 0.3238, 0, 0.6205], ["Mg", "2a", 0, 0, 0], ["F", "4i", 0.1328, 0, 0.7631], ["F", "4i", 0.4191, 0, 0.2003], ["F", "8j", 0.1432, 0.1909, 0.2663]], "relaxed_in": "r²SCAN", "starting_structure": "a calculated one from the Alexandria database"}, "ground_state": {"method": "r²SCAN", "program": "dft", "energy_above_hull_meV_per_atom": 41, "magnetic_order": "none"}, "notes_on_the_results": {"notes": ["The holes are so heavy that they may hop rather than move in bands, which the calculation assumes.", "The bands have a gap of 8.19 eV, against a gap of 8.19 eV without spin–orbit coupling.", "Within 0.3 eV of their top, the valence bands have maxima at the zone-boundary point k = (0.5, 0.5, 0) (one valley), at the zone-boundary point k = (0, 0, 0.5) (one valley, 0.05 eV lower), at Γ (one valley, 0.19 eV lower), at a point near k = (0.19, 0.31, 0.39) (2 valleys, 0.19 eV lower) and further off at other points. Here k is in the reciprocal axes of the conventional cell. Valleys with a barrier of under 15 meV between them count as one.", "The values without an axis are for grains of all orientations side by side. In so low a symmetry the axes are the conductivity's principal ones, which are found anew at each doping and temperature. It can conduct under 5% as well along the third as it does at best, so the coefficient there is of little use.", "The highest power factor is sought among the dopings of 10¹⁷ to 10²¹ per cm³ that give the coefficient the carriers' own sign, and leave the Fermi level within 0.5 eV of the gap. At 300, 600 and 900 K it is still rising at one of those limits.", "The remaining notes are on the crystal's structure and ground state.", "Learned potentials relaxed some other structures of this formula and put them higher, and DFT didn't calculate them, so one may still be lower."]}, "run_times": {"this_property": ["r²SCAN+SOC single point with band energies, 3 runs (11 atoms, 75 k-points): from 9 s (bands at 40 k-points) to 15 s (bands at 105 k-points) on 16 vCPUs (AMD EPYC), summing to 38 s.", "BoltzTraP2, band interpolation and Boltzmann transport (11 atoms, 14 bands, 199 irreducible k-points): 8 s on 4 vCPUs (AMD EPYC).", "BoltzTraP2, band interpolation and search for valleys (11 atoms, 14 bands, 199 irreducible k-points): 3 s on 4 vCPUs (AMD EPYC).", "Together these used 11 vCPU-minutes."]}}